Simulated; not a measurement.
{"formula": "TlFe(PO4)2", "space_group": "I-4m2", "property": "magnetic ground state among collinear orders", "method": {"name": "r²SCAN+U (U = 2.5 eV on Fe)", "program": "dft", "known_error": "On oxides and halides with a U in our tests, it told rightly whether a magnet has a net moment or is an antiferromagnet in 158 of 184, missed measured ordered moments by 0.3 μB on average, and gave an order to 10 of 11 that really have none. Its competing phases and elements may have used any of our builds. Put on one zero, their energies agreed within 0.13 meV per atom in nine of ten, but about one magnetic run in fifty ended in another state."}, "notes": ["The moments are spins alone, and a site's is that within a sphere whose radius is about 0.4 of its atom's shortest bond.", "A label such as O1 counts that element's sites, in the structure's order.", "The values with spin–orbit coupling rest on a further run, with no atom moved and the spins started along c. All the others leave it out.", "In our tests on oxides, the gap in r²SCAN with a U missed measured ones by 0.5 eV on average, and was about as often too wide as too narrow."], "caution": "Some of these results are doubtful; see the notes after them.", "values": {"magnetic_order": "antiferromagnetic", "kind_of_order_is_decided_in_this_method": true, "net_moment_μB_per_formula_unit": 0.0, "site_moments_μB": {"Fe": [4.16, -4.16], "O1": [0.04, -0.04], "O2": [0.07, -0.07]}, "with_spin_orbit": {"sizes_of_spin_moments_μB": {"Fe": 4.16}}, "without_it_on_the_same_k_points": {"sizes_of_spin_moments_μB": {"Fe": 4.16}}, "list_of_orders": [{"order": "the ground state's order (spins opposed in half of the Fe–Fe pairs at 5.56 Å, none at 5.85 Å and all at 6.70 Å)", "energy_meV_per_magnetic_atom": -9.7}, {"order": "spins opposed in half of the Fe–Fe pairs at 5.56 Å, all at 5.85 Å and all at 6.70 Å", "energy_meV_per_magnetic_atom": -8.6}, {"order": "spins opposed in half of the Fe–Fe pairs at 5.56 Å, all at 5.85 Å and half at 6.70 Å", "energy_meV_per_magnetic_atom": -3.6}, {"order": "parallel spins", "energy_meV_per_magnetic_atom": 0}, {"order": "spins opposed in all of the Fe–Fe pairs at 5.56 Å, none at 5.85 Å and none at 6.70 Å", "energy_meV_per_magnetic_atom": 0.6}]}, "structure": {"cell": {"a": 6.696, "c": 5.847}, "sites": [["Tl", "2a", 0, 0, 0], ["Fe", "2c", 0, 0.5, 0.25], ["P", "2b", 0, 0, 0.5], ["P", "2d", 0, 0.5, 0.75], ["O", "8i", 0.1833, 0, 0.6619], ["O", "8i", 0.3283, 0, 0.0753]], "relaxed_in": "r²SCAN+U (U = 2.5 eV on Fe)", "starting_structure": "a calculated one from the Alexandria database"}, "ground_state": {"method": "r²SCAN+U", "program": "dft", "energy_above_hull_meV_per_atom": 92}, "notes_on_the_results": {"notes": ["By their coarse meshes of k-points, the list's energies can be several meV off.", "Spins are opposed in half of the Fe–Fe pairs at 5.56 Å and in none at 5.85 Å. The spins form alternating (110) layers, 4.7 Å apart.", "This is the lowest state found from six collinear starts. The list's distances and energies, per Fe, are from rougher runs with fewer k-points, on the structure relaxed from parallel spins. With the full k-points, and relaxed only where that promised a gain, this state lies 9.7 meV per Fe below parallel spins. Relaxing this order promised next to no gain, so its structure is the one to which the parallel start relaxed. The list leaves out the state without moments, which lies at +5306."]}}